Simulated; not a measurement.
{"series": "Responses to fields and strains: Wurtzites with 2 In on cation sites, in a cell of 48 formula units, stress-free", "what_changes": "the host", "about": "These values are gathered from the members' own records, and the series may have further members that aren't given here. A pair of members is compared in the methods that have both. The methods disagree on it if two put it in opposite orders, each by more than any stated margin, and it's otherwise too close to tell if one is within that margin. Signs are counted likewise. A percentage is null where the mean size is within the margin. Agreement between methods doesn't show that they're right.", "quantities": [{"quantity": "the wurtzite phase's static permittivity along c", "methods_and_checks": [{"for": ["AlN", "Al0.75Sc0.25N", "Al0.67Sc0.33N", "Al0.83Sc0.17N"], "about": "DFT, for one domain at 0 K, from structures that the learned potential PET-MAD proposed. Each functional has its own relaxations. Against measurements, the static permittivity of stress-free cells in r²SCAN+rVV10 had errors of −35 to +15% (9 values) in AlN and its alloys."}, {"for": ["GaN", "Ga0.75Sc0.25N"], "about": "DFT, for one domain at 0 K, from structures that the learned potential PET-MAD proposed. Each functional has its own relaxations. Against measurements, the static permittivity of stress-free cells in r²SCAN+rVV10 had errors of +0 to +1% (2 values) in GaN."}], "members": [{"member": "AlN", "r²SCAN+rVV10": 9.3, "r²SCAN": 9.33, "PBEsol": 9.95, "LDA": 9.68, "HSE06": 9.28}, {"member": "GaN", "r²SCAN+rVV10": 10.7, "r²SCAN": 10.79, "PBEsol": 11.37, "LDA": 10.87, "HSE06": 10.41}, {"member": "Al0.75Sc0.25N", "r²SCAN+rVV10": 11.98, "r²SCAN": 12.01, "PBEsol": 12.78, "LDA": 12.53, "HSE06": 11.86}, {"member": "Al0.67Sc0.33N", "r²SCAN+rVV10": 13.03, "r²SCAN": 12.99, "PBEsol": 13.98, "LDA": 13.82, "HSE06": 12.82}, {"member": "Al0.83Sc0.17N", "r²SCAN+rVV10": 10.9, "r²SCAN": 10.93, "PBEsol": 11.62, "LDA": 11.35, "HSE06": 10.81}, {"member": "Ga0.75Sc0.25N", "r²SCAN+rVV10": 12.59, "r²SCAN": 12.66, "PBEsol": 13.31, "LDA": 12.91, "HSE06": 12.19}], "agreement": {"margin": 0.05, "all methods": {"on_each_member's_sign": {"agree": 6, "disagree": 0}, "on_each_pair's_order": {"agree": 15, "disagree": 0}}, "r²SCAN against r²SCAN+rVV10": {"on_each_member's_sign": {"agree": 6, "disagree": 0}, "on_each_pair's_order": {"agree": 15, "disagree": 0}, "mean_difference": 0.035, "mean_absolute_difference_as_percent_of_the_mean_size": 0.4, "mean_absolute_difference_in_changes_between_members_as_percent_of_their_mean_size": 3.0}, "PBEsol against r²SCAN+rVV10": {"on_each_member's_sign": {"agree": 6, "disagree": 0}, "on_each_pair's_order": {"agree": 15, "disagree": 0}, "mean_difference": 0.752, "mean_absolute_difference_as_percent_of_the_mean_size": 6.6, "mean_absolute_difference_in_changes_between_members_as_percent_of_their_mean_size": 7.4}, "LDA against r²SCAN+rVV10": {"on_each_member's_sign": {"agree": 6, "disagree": 0}, "on_each_pair's_order": {"agree": 15, "disagree": 0}, "mean_difference": 0.443, "mean_absolute_difference_as_percent_of_the_mean_size": 3.9, "mean_absolute_difference_in_changes_between_members_as_percent_of_their_mean_size": 15.2}, "HSE06 against r²SCAN+rVV10": {"on_each_member's_sign": {"agree": 6, "disagree": 0}, "on_each_pair's_order": {"agree": 15, "disagree": 0}, "mean_difference": -0.188, "mean_absolute_difference_as_percent_of_the_mean_size": 1.6, "mean_absolute_difference_in_changes_between_members_as_percent_of_their_mean_size": 10.2}}}, {"quantity": "the wurtzite phase's e33, in C/m²", "methods_and_checks": [{"for": ["AlN", "Al0.75Sc0.25N", "Al0.67Sc0.33N", "Al0.83Sc0.17N"], "about": "DFT, for one domain at 0 K, from structures that the learned potential PET-MAD proposed. Each functional has its own relaxations. Against measurements, the constants e of stress-free cells in r²SCAN+rVV10 had errors of −13 to +24% (14 values) in AlN and its alloys."}, {"for": ["GaN", "Ga0.75Sc0.25N"], "about": "DFT, for one domain at 0 K, from structures that the learned potential PET-MAD proposed. Each functional has its own relaxations. This quantity wasn't checked against measurements in GaN."}], "members": [{"member": "AlN", "r²SCAN+rVV10": 1.47, "r²SCAN": 1.42, "PBEsol": 1.53, "LDA": 1.59, "HSE06": 1.49}, {"member": "GaN", "r²SCAN+rVV10": 0.82, "r²SCAN": 0.75, "PBEsol": 0.77, "LDA": 0.83, "HSE06": 0.79}, {"member": "Al0.75Sc0.25N", "r²SCAN+rVV10": 2.12, "r²SCAN": 2.04, "PBEsol": 2.21, "LDA": 2.32, "HSE06": 2.13}, {"member": "Al0.67Sc0.33N", "r²SCAN+rVV10": 2.48, "r²SCAN": 2.37, "PBEsol": 2.61, "LDA": 2.79, "HSE06": 2.47}, {"member": "Al0.83Sc0.17N", "r²SCAN+rVV10": 1.85, "r²SCAN": 1.79, "PBEsol": 1.92, "LDA": 2.01, "HSE06": 1.87}, {"member": "Ga0.75Sc0.25N", "r²SCAN+rVV10": 1.52, "r²SCAN": 1.43, "PBEsol": 1.48, "LDA": 1.58, "HSE06": 1.45}], "agreement": {"margin": 0.015, "all methods": {"on_each_member's_sign": {"agree": 6, "disagree": 0}, "on_each_pair's_order": {"agree": 14, "disagree": 1}}, "r²SCAN against r²SCAN+rVV10": {"on_each_member's_sign": {"agree": 6, "disagree": 0}, "on_each_pair's_order": {"agree": 14, "disagree": 0, "too_close_to_tell": 1}, "mean_difference": -0.0767, "mean_absolute_difference_as_percent_of_the_mean_size": 4.5, "mean_absolute_difference_in_changes_between_members_as_percent_of_their_mean_size": 3.8}, "PBEsol against r²SCAN+rVV10": {"on_each_member's_sign": {"agree": 6, "disagree": 0}, "on_each_pair's_order": {"agree": 14, "disagree": 1}, "mean_difference": 0.0433, "mean_absolute_difference_as_percent_of_the_mean_size": 4.3, "mean_absolute_difference_in_changes_between_members_as_percent_of_their_mean_size": 12.3}, "LDA against r²SCAN+rVV10": {"on_each_member's_sign": {"agree": 6, "disagree": 0}, "on_each_pair's_order": {"agree": 14, "disagree": 0, "too_close_to_tell": 1}, "mean_difference": 0.143, "mean_absolute_difference_as_percent_of_the_mean_size": 8.4, "mean_absolute_difference_in_changes_between_members_as_percent_of_their_mean_size": 18.5}, "HSE06 against r²SCAN+rVV10": {"on_each_member's_sign": {"agree": 6, "disagree": 0}, "on_each_pair's_order": {"agree": 14, "disagree": 1}, "mean_difference": -0.01, "mean_absolute_difference_as_percent_of_the_mean_size": 1.6, "mean_absolute_difference_in_changes_between_members_as_percent_of_their_mean_size": 5.9}}}, {"quantity": "the wurtzite phase's d33 with its plane clamped, in pm/V", "methods_and_checks": [{"for": ["AlN", "Al0.75Sc0.25N", "Al0.67Sc0.33N", "Al0.83Sc0.17N"], "about": "DFT, for one domain at 0 K, from structures that the learned potential PET-MAD proposed. Each functional has its own relaxations. Against measurements, the constants d of stress-free cells in r²SCAN+rVV10 had errors of −22 to +28% (9 values) in AlN and its alloys."}, {"for": ["GaN", "Ga0.75Sc0.25N"], "about": "DFT, for one domain at 0 K, from structures that the learned potential PET-MAD proposed. Each functional has its own relaxations. This quantity wasn't checked against measurements in GaN."}], "members": [{"member": "AlN", "r²SCAN+rVV10": 3.87, "r²SCAN": 3.76, "PBEsol": 4.38, "LDA": 4.33, "HSE06": 3.95}, {"member": "GaN", "r²SCAN+rVV10": 2.07, "r²SCAN": 1.93, "PBEsol": 2.07, "LDA": 2.09, "HSE06": 2.02}, {"member": "Al0.75Sc0.25N", "r²SCAN+rVV10": 8.33, "r²SCAN": 8.0, "PBEsol": 9.56, "LDA": 9.74, "HSE06": 8.44}, {"member": "Al0.67Sc0.33N", "r²SCAN+rVV10": 12.03, "r²SCAN": 11.27, "PBEsol": 14.13, "LDA": 14.93, "HSE06": 11.95}, {"member": "Al0.83Sc0.17N", "r²SCAN+rVV10": 6.37, "r²SCAN": 6.15, "PBEsol": 7.21, "LDA": 7.29, "HSE06": 6.48}, {"member": "Ga0.75Sc0.25N", "r²SCAN+rVV10": 5.77, "r²SCAN": 5.43, "PBEsol": 5.89, "LDA": 5.98, "HSE06": 5.42}], "agreement": {"margin": 0.05, "all methods": {"on_each_member's_sign": {"agree": 6, "disagree": 0}, "on_each_pair's_order": {"agree": 15, "disagree": 0}}, "r²SCAN against r²SCAN+rVV10": {"on_each_member's_sign": {"agree": 6, "disagree": 0}, "on_each_pair's_order": {"agree": 15, "disagree": 0}, "mean_difference": -0.317, "mean_absolute_difference_as_percent_of_the_mean_size": 4.9, "mean_absolute_difference_in_changes_between_members_as_percent_of_their_mean_size": 6.2}, "PBEsol against r²SCAN+rVV10": {"on_each_member's_sign": {"agree": 6, "disagree": 0}, "on_each_pair's_order": {"agree": 15, "disagree": 0}, "mean_difference": 0.8, "mean_absolute_difference_as_percent_of_the_mean_size": 12.5, "mean_absolute_difference_in_changes_between_members_as_percent_of_their_mean_size": 22.2}, "LDA against r²SCAN+rVV10": {"on_each_member's_sign": {"agree": 6, "disagree": 0}, "on_each_pair's_order": {"agree": 15, "disagree": 0}, "mean_difference": 0.987, "mean_absolute_difference_as_percent_of_the_mean_size": 15.4, "mean_absolute_difference_in_changes_between_members_as_percent_of_their_mean_size": 28.9}, "HSE06 against r²SCAN+rVV10": {"on_each_member's_sign": {"agree": 6, "disagree": 0}, "on_each_pair's_order": {"agree": 15, "disagree": 0}, "mean_difference": -0.03, "mean_absolute_difference_as_percent_of_the_mean_size": 2.0, "mean_absolute_difference_in_changes_between_members_as_percent_of_their_mean_size": 4.7}}}, {"quantity": "the wurtzite phase's thickness coupling kt², in %", "methods_and_checks": [{"for": ["AlN", "Al0.75Sc0.25N", "Al0.67Sc0.33N", "Al0.83Sc0.17N"], "about": "DFT, for one domain at 0 K, from structures that the learned potential PET-MAD proposed. Each functional has its own relaxations. Against measurements, the coupling of stress-free cells in r²SCAN+rVV10 had errors of −4 to +94% (7 values) in AlN and its alloys."}, {"for": ["GaN", "Ga0.75Sc0.25N"], "about": "DFT, for one domain at 0 K, from structures that the learned potential PET-MAD proposed. Each functional has its own relaxations. This quantity wasn't checked against measurements in GaN."}], "members": [{"member": "AlN", "r²SCAN+rVV10": 6.5, "r²SCAN": 6.1, "PBEsol": 7.1, "LDA": 7.4, "HSE06": 6.7}, {"member": "GaN", "r²SCAN+rVV10": 1.8, "r²SCAN": 1.5, "PBEsol": 1.6, "LDA": 1.8, "HSE06": 1.7}, {"member": "Al0.75Sc0.25N", "r²SCAN+rVV10": 14.3, "r²SCAN": 13.3, "PBEsol": 15.7, "LDA": 16.9, "HSE06": 14.6}, {"member": "Al0.67Sc0.33N", "r²SCAN+rVV10": 20.6, "r²SCAN": 18.8, "PBEsol": 23.0, "LDA": 25.4, "HSE06": 20.6}, {"member": "Al0.83Sc0.17N", "r²SCAN+rVV10": 10.9, "r²SCAN": 10.2, "PBEsol": 11.9, "LDA": 12.7, "HSE06": 11.2}, {"member": "Ga0.75Sc0.25N", "r²SCAN+rVV10": 7.3, "r²SCAN": 6.5, "PBEsol": 6.9, "LDA": 7.6, "HSE06": 6.8}], "agreement": {"margin": 0.15, "all methods": {"on_each_member's_sign": {"agree": 6, "disagree": 0}, "on_each_pair's_order": {"agree": 14, "disagree": 1}}, "r²SCAN against r²SCAN+rVV10": {"on_each_member's_sign": {"agree": 6, "disagree": 0}, "on_each_pair's_order": {"agree": 15, "disagree": 0}, "mean_difference": -0.833, "mean_absolute_difference_as_percent_of_the_mean_size": 8.1, "mean_absolute_difference_in_changes_between_members_as_percent_of_their_mean_size": 7.8}, "PBEsol against r²SCAN+rVV10": {"on_each_member's_sign": {"agree": 6, "disagree": 0}, "on_each_pair's_order": {"agree": 14, "disagree": 1}, "mean_difference": 0.8, "mean_absolute_difference_as_percent_of_the_mean_size": 9.8, "mean_absolute_difference_in_changes_between_members_as_percent_of_their_mean_size": 15.9}, "LDA against r²SCAN+rVV10": {"on_each_member's_sign": {"agree": 6, "disagree": 0}, "on_each_pair's_order": {"agree": 15, "disagree": 0}, "mean_difference": 1.73, "mean_absolute_difference_as_percent_of_the_mean_size": 16.9, "mean_absolute_difference_in_changes_between_members_as_percent_of_their_mean_size": 26.3}, "HSE06 against r²SCAN+rVV10": {"on_each_member's_sign": {"agree": 6, "disagree": 0}, "on_each_pair's_order": {"agree": 14, "disagree": 0, "too_close_to_tell": 1}, "mean_difference": 0.0333, "mean_absolute_difference_as_percent_of_the_mean_size": 2.3, "mean_absolute_difference_in_changes_between_members_as_percent_of_their_mean_size": 4.5}}}, {"quantity": "the wurtzite phase's C33, in GPa", "methods_and_checks": [{"for": ["AlN", "Al0.75Sc0.25N", "Al0.67Sc0.33N", "Al0.83Sc0.17N"], "about": "DFT, for one domain at 0 K, from structures that the learned potential PET-MAD proposed. Each functional has its own relaxations. Against measurements, the stiffness of stress-free cells in r²SCAN+rVV10 had errors of −16 to +14% (19 values) in AlN and its alloys."}, {"for": ["GaN", "Ga0.75Sc0.25N"], "about": "DFT, for one domain at 0 K, from structures that the learned potential PET-MAD proposed. Each functional has its own relaxations. Against measurements, the stiffness of stress-free cells in r²SCAN+rVV10 had errors of −2 to +5% (5 values) in GaN."}], "members": [{"member": "AlN", "r²SCAN+rVV10": 379.0, "r²SCAN": 378.0, "PBEsol": 350.0, "LDA": 367.0, "HSE06": 376.0}, {"member": "GaN", "r²SCAN+rVV10": 393.0, "r²SCAN": 389.0, "PBEsol": 372.0, "LDA": 399.0, "HSE06": 391.0}, {"member": "Al0.75Sc0.25N", "r²SCAN+rVV10": 254.0, "r²SCAN": 255.0, "PBEsol": 231.0, "LDA": 238.0, "HSE06": 252.0}, {"member": "Al0.67Sc0.33N", "r²SCAN+rVV10": 206.0, "r²SCAN": 210.0, "PBEsol": 185.0, "LDA": 187.0, "HSE06": 207.0}, {"member": "Al0.83Sc0.17N", "r²SCAN+rVV10": 290.0, "r²SCAN": 291.0, "PBEsol": 266.0, "LDA": 276.0, "HSE06": 288.0}, {"member": "Ga0.75Sc0.25N", "r²SCAN+rVV10": 264.0, "r²SCAN": 264.0, "PBEsol": 251.0, "LDA": 264.0, "HSE06": 268.0}], "agreement": {"margin": 1.5, "all methods": {"on_each_member's_sign": {"agree": 6, "disagree": 0}, "on_each_pair's_order": {"agree": 15, "disagree": 0}}, "r²SCAN against r²SCAN+rVV10": {"on_each_member's_sign": {"agree": 6, "disagree": 0}, "on_each_pair's_order": {"agree": 15, "disagree": 0}, "mean_difference": 0.167, "mean_absolute_difference_as_percent_of_the_mean_size": 0.6, "mean_absolute_difference_in_changes_between_members_as_percent_of_their_mean_size": 3.5}, "PBEsol against r²SCAN+rVV10": {"on_each_member's_sign": {"agree": 6, "disagree": 0}, "on_each_pair's_order": {"agree": 15, "disagree": 0}, "mean_difference": -21.8, "mean_absolute_difference_as_percent_of_the_mean_size": 7.3, "mean_absolute_difference_in_changes_between_members_as_percent_of_their_mean_size": 6.8}, "LDA against r²SCAN+rVV10": {"on_each_member's_sign": {"agree": 6, "disagree": 0}, "on_each_pair's_order": {"agree": 15, "disagree": 0}, "mean_difference": -9.17, "mean_absolute_difference_as_percent_of_the_mean_size": 3.8, "mean_absolute_difference_in_changes_between_members_as_percent_of_their_mean_size": 13.1}, "HSE06 against r²SCAN+rVV10": {"on_each_member's_sign": {"agree": 6, "disagree": 0}, "on_each_pair's_order": {"agree": 15, "disagree": 0}, "mean_difference": -0.667, "mean_absolute_difference_as_percent_of_the_mean_size": 0.8, "mean_absolute_difference_in_changes_between_members_as_percent_of_their_mean_size": 3.3}}}]}